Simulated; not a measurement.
{"formula": "CaMn2O4", "space_group": "Cmcm", "property": "phonon spectrum", "method": {"name": "harmonic phonons by finite displacements in r²SCAN+U", "program": "Our DFT code for the forces and phonopy 4.13 for the interpolation, with our own scripts for the force constants and sums", "known_error": "In our tests of r²SCAN, 11 of 136 crystals with a measured structure had an imaginary mode, and in 7 crystals whose lowest mode was at 20i to 73i cm⁻¹, VASP's lay within 9 cm⁻¹ of it."}, "notes": ["The force constants are from frozen waves at 12 distinct wavevectors, on a superlattice that is at least 12 Å across.", "The zone's boundary is listed only where a wave doubles the cell.", "The dispersion's lines are in the reciprocal axes of the conventional cell, and run from Γ up to the wave that doubles the primitive cell. A point with * is interpolated, which is least sure for the lowest branches, and can make a real mode imaginary. Without the LO–TO splitting, its longitudinal modes may be too low at ζ = 0, and any interpolated point is less sure.", "A negative frequency is an imaginary one.", "Wavevectors q are in the reciprocal axes of the conventional cell. After ≡ comes the shortest equivalent one.", "The remaining notes are on the crystal's structure and ground state.", "In our tests on oxides, the gap in r²SCAN with a U missed measured ones by 0.5 eV on average, and was about as often too wide as too narrow.", "r²SCAN+U can choose the wrong magnetic order, or give one to a crystal that really has none."], "caution": "Some of these results are doubtful; see the notes after them.", "structure": {"cell": {"a": 3.11, "b": 9.983, "c": 9.628}, "sites": [["Ca", "4c", 0, 0.1007, 0.25], ["Mn", "8f", 0, 0.3618, 0.0677], ["O", "4a", 0, 0, 0], ["O", "4c", 0, 0.4319, 0.25], ["O", "8f", 0, 0.2768, 0.6067]], "relaxed_in": "r²SCAN+U (U = 1.7 eV on Mn)", "starting_structure": "a calculated one from the Materials Project"}, "values": {"has_imaginary_modes": true, "most_imaginary_frequency_cm-1": -352, "most_imaginary_at": "q = (1, 0, 0) ≡ (0, 1, 0)", "highest_frequency_cm-1": 770, "optical_frequencies_at_gamma_cm-1": [-305, -303, 117, 125, 155, 181, 183, 190, 204, 220, 236, 237, 262, 271, 307, 307, 314, 315, 316, 335, 335, 344, 349, 356, 366, 367, 379, 394, 420, 453, 453, 504, 511, 547, 555, 618, 634, 654, 727], "frequencies_at_zone_boundary_cm-1": {"q = (1, 0, 0) ≡ (0, 1, 0)": [-352, -352, 83, 95, 129, 140, 161, 166, 170, 176, 185, 190, 193, 208, 230, 232, 256, 266, 294, 302, 316, 331, 337, 347, 362, 371, 386, 394, 396, 409, 423, 439, 440, 461, 516, 554, 554, 556, 646, 658, 658, 668], "q = (1, 0, 1/2) ≡ (0, 1, 1/2)": [-352, -352, 89, 89, 131, 131, 169, 169, 169, 169, 184, 184, 200, 200, 247, 247, 274, 274, 292, 292, 309, 309, 346, 346, 364, 364, 386, 386, 393, 393, 428, 428, 473, 473, 497, 497, 604, 604, 631, 631, 672, 672], "q = (0, 0, 1/2)": [-304, -304, 69, 69, 78, 78, 141, 141, 177, 177, 191, 191, 221, 221, 253, 253, 304, 304, 309, 309, 316, 316, 343, 343, 352, 352, 359, 359, 365, 365, 408, 408, 452, 452, 506, 506, 584, 584, 625, 625, 754, 754], "q = (1/2, 1/2, 0)": [-245, -233, 156, 165, 178, 180, 186, 201, 212, 220, 230, 234, 260, 276, 278, 293, 294, 297, 312, 319, 337, 363, 365, 370, 375, 382, 409, 415, 430, 445, 445, 448, 459, 469, 496, 506, 544, 546, 607, 613, 639, 642], "q = (1/2, 1/2, 1/2)": [-239, -239, 165, 165, 175, 175, 197, 197, 214, 214, 235, 235, 267, 267, 284, 284, 296, 296, 313, 313, 353, 353, 368, 368, 375, 375, 419, 419, 424, 424, 439, 439, 478, 478, 493, 493, 574, 574, 594, 594, 642, 642]}, "dispersion_cm-1": {"(ζ, 0, 0)": {"ζ = 0": [-305, -303, 0, 0, 0, 117, 125, 155, 181, 183, 190, 204, 220, 236, 237, 262, 271, 307, 307, 314, 315, 316, 335, 335, 344, 349, 356, 366, 367, 379, 394, 420, 453, 453, 504, 511, 547, 555, 618, 634, 654, 727], "ζ = 1/2": [-233, -226, 169, 174, 179, 180, 187, 195, 204, 225, 226, 232, 264, 268, 279, 279, 297, 313, 316, 318, 332, 332, 343, 375, 404, 404, 408, 410, 425, 435, 451, 451, 455, 471, 500, 501, 545, 546, 607, 613, 639, 642], "ζ = 1": [-352, -352, 83, 95, 129, 140, 161, 166, 170, 176, 185, 190, 193, 208, 230, 232, 256, 266, 294, 302, 316, 331, 337, 347, 362, 371, 386, 394, 396, 409, 423, 439, 440, 461, 516, 554, 554, 556, 646, 658, 658, 668]}, "(0, ζ, 0)": {"ζ = 0": [-305, -303, 0, 0, 0, 117, 125, 155, 181, 183, 190, 204, 220, 236, 237, 262, 271, 307, 307, 314, 315, 316, 335, 335, 344, 349, 356, 366, 367, 379, 394, 420, 453, 453, 504, 511, 547, 555, 618, 634, 654, 727], "ζ = 1/2": [-329, -327, 37, 77, 102, 122, 145, 153, 156, 189, 192, 201, 206, 212, 237, 261, 265, 293, 300, 301, 304, 331, 345, 350, 357, 362, 375, 383, 385, 394, 421, 424, 450, 484, 514, 550, 550, 556, 628, 641, 673, 700], "ζ = 1": [-352, -352, 83, 95, 129, 140, 161, 166, 170, 176, 185, 190, 193, 208, 230, 232, 256, 266, 294, 302, 316, 331, 337, 347, 362, 371, 386, 394, 396, 409, 423, 439, 440, 461, 516, 554, 554, 556, 646, 658, 658, 668]}, "(0, 0, ζ)": {"ζ = 0": [-305, -303, 0, 0, 0, 117, 125, 155, 181, 183, 190, 204, 220, 236, 237, 262, 271, 307, 307, 314, 315, 316, 335, 335, 344, 349, 356, 366, 367, 379, 394, 420, 453, 453, 504, 511, 547, 555, 618, 634, 654, 727], "ζ = 1/4*": [-304, -303, 35, 38, 72, 100, 112, 166, 182, 183, 200, 200, 200, 225, 250, 260, 290, 305, 307, 312, 312, 318, 338, 342, 344, 352, 356, 365, 366, 372, 398, 417, 452, 453, 505, 508, 566, 578, 618, 632, 674, 763], "ζ = 1/2": [-304, -304, 69, 69, 78, 78, 141, 141, 177, 177, 191, 191, 221, 221, 253, 253, 304, 304, 309, 309, 316, 316, 343, 343, 352, 352, 359, 359, 365, 365, 408, 408, 452, 452, 506, 506, 584, 584, 625, 625, 754, 754]}}, "density_of_states": {"bin_width_cm-1": 40, "percent_of_modes": [0, 1, 2, 4, 11, 9, 9, 9, 9, 9, 9, 6, 4, 2, 3, 5, 4, 1, 0, 0], "percent_imaginary": 3.6}, "mean_frequency_cm-1": null, "zero_point_energy_meV_per_atom": null, "vibrational_entropy_J_per_K_mol_atoms": null, "isochoric_heat_capacity_J_per_K_mol_atoms": null}, "ground_state": {"method": "r²SCAN+U", "program": "our DFT code", "energy_above_hull_meV_per_atom": 47, "magnetic_order": "antiferromagnetic"}, "notes_on_the_results": {"notes": ["No Born charges could be had, so the LO–TO splitting is left out near Γ, and the top of each band of modes may be too low. So may the highest frequency, and any gap between the bands may be too wide or not be real.", "There are imaginary modes at 10 of the 12 wavevectors that were calculated. The lowest calculated mode is 352i cm⁻¹ at the zone-boundary point q = (1, 0, 0) ≡ (0, 1, 0). It has 98% of its kinetic energy on O, and moves the atoms mostly along a. O moves furthest. So the crystal, as calculated, would distort at 0 K.", "The sums over the modes don't count as values, since they need every mode to be real. With every imaginary mode, which is 3.6% of all, taken as a real one of the same size, the sums over the zone give a mean frequency of 346 cm⁻¹, a zero-point energy of 64.3 meV per atom, and at 298 K an entropy of 18.1 and a heat capacity of 19.5 J/(K·mol of atoms).", "The forces are those of its calculated antiferromagnetic order at 0 K.", "The remaining notes are on the crystal's structure and ground state.", "The crystal lies 47 meV per atom above another structure of this formula, a measured one (COD 9012372) in space group Pbcm."]}, "run_times": {"this_property": ["Our DFT code, r²SCAN+U single point, 131 runs (spin-polarised): from 30 s (28 atoms, 256 k-points) to 36 min (112 atoms, 64 k-points) on 16 vCPUs, summing to 20 h.", "Our DFT code, PBEsol+U single point, 2 runs (28 atoms, 32 k-points, spin-polarised): 32 to 43 s each on 4 vCPUs (Intel Xeon).", "Our DFT code, PBEsol+U single point, 2 runs (28 atoms, spin-polarised): 14 s (126 k-points) and 20 s (128 k-points) on 16 vCPUs (Intel Xeon).", "Our DFT code, PBEsol+U search for the lowest filling of the orbitals (28 atoms, 12 k-points, spin-polarised, light settings): 20 s on 4 vCPUs (Intel Xeon).", "Our DFT code, PBEsol+U relaxation (28 atoms, 90 k-points, spin-polarised, 6 steps): 30 s on 16 vCPUs (Intel Xeon).", "Our DFT code, PBEsol+U single point with band energies, 2 runs (28 atoms, 126 k-points, spin-polarised): 22 s (bands at 4 k-points) and 40 s (bands at 87 k-points) on 16 vCPUs (Intel Xeon).", "phonopy, phonon spectrum and thermal properties from given force constants (14 atoms): 3 s on 4 vCPUs (AMD EPYC).", "phonopy, phonon density of states from given force constants (14 atoms): 3 s on 4 vCPUs (AMD EPYC).", "phonopy, phonon dispersion from given force constants (14 atoms): 2 s on 4 vCPUs (AMD EPYC).", "Together these used 322 vCPU-hours."]}}